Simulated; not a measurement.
{"formula": "Na3Cr3TaSe8", "space_group": "R-3m", "property": "electric field gradients and quadrupole couplings", "method": {"name": "r²SCAN", "program": "dft", "known_error": "In our tests on 74 crystals, none a known magnet or with a U, 83 quadrupole couplings lay typically 10% from the measured ones, but small ones can be far off, and in four salts with nearly degenerate d orbitals Fe's Mössbauer splittings were mostly 1.6 to 3 times too large."}, "notes": ["The gradients are for atoms at rest. Vzz is the tensor's principal value of largest size. A coupling is the size of eQVzz/h, for the isotope's tabulated quadrupole moment Q (Stone, IAEA, INDC(NDS)-0833, 2021). A site's number counts its element's sites in the structure's order.", "Spin–orbit coupling is left out, which can move the gradients at and beside Ta. In our tests it moved some heavy elements' by next to nothing, and Bi's in Bi₂Se₃ by over half.", "The gradients are those of the magnetic state, whose order, uneven filling of the orbitals or slight distortion can give a site a gradient or an asymmetry that the structure's symmetry forbids. Where it makes a site's atoms differ, the largest is given. An NQR line leaves out the hyperfine field of that order, which would split it.", "The remaining notes are on the crystal's structure and ground state.", "Without a U, r²SCAN can turn an insulating sulfide or selenide with moments into a metal, as r²SCAN did GaV₄S₈ in our tests, though most such metals had no gap in HSE06 either.", "r²SCAN can give a metal moments that are too large, or that the real one lacks, and can choose the wrong order."], "caution": "Some of these results are doubtful; see the notes after them.", "values": {"sites": {"Na": {"Vzz_1e21_V_per_m2": -0.31, "asymmetry": 0.43, "Vzz_axis": "at 55° to its shortest bond (to Se)", "isotope": "23Na", "quadrupole_coupling_size_MHz": 0.778, "highest_NQR_line_MHz": 0.401}, "Cr": {"Vzz_1e21_V_per_m2": -2.18, "asymmetry": 0.11, "isotope": "53Cr", "quadrupole_coupling_size_MHz": 7.92, "highest_NQR_line_MHz": 3.97}, "Ta": {"Vzz_1e21_V_per_m2": null}, "Se1": {"Vzz_1e21_V_per_m2": -1.65, "asymmetry": 0.0}, "Se2": {"Vzz_1e21_V_per_m2": -7.72, "asymmetry": 0.15}}}, "structure": {"cell": {"a": 7.484, "c": 20.628}, "sites": [["Na", "9d", 0.5, 0, 0.5], ["Cr", "9e", 0.5, 0, 0], ["Ta", "3a", 0, 0, 0], ["Se", "6c", 0, 0, 0.2656], ["Se", "18h", 0.1646, 0.8354, 0.5979]], "relaxed_in": "r²SCAN", "starting_structure": "a calculated one from the Alexandria database"}, "ground_state": {"method": "r²SCAN", "program": "dft", "energy_above_hull_meV_per_atom": 40, "magnetic_order": "ferromagnetic", "kind_of_order_is_decided_in_this_method": false}, "notes_on_the_results": {"notes": ["In 10²¹ V/m², Vzz comes out as +2.87 (asymmetry 0.00) at Ta. That isn't given as a value, since it changes much with the k-points.", "At Cr, Se1 and Se2, a coarser mesh of k-points may change the gradient by up to a quarter, or by 0.04 × 10²¹ V/m² where it is small.", "The remaining notes are on the crystal's structure and ground state.", "The magnetic order is undecided, since the lowest states are too close to rank with confidence.", "The Ta ions lie on a symmetry axis and, by a rough count from the net moment, may have their d level partly filled, and no run started from a Jahn–Teller distortion that alternates from ion to ion. So r²SCAN could have missed a gap that needs such a distortion, or an order of the orbitals or charges.", "The ground state's Fermi level lies about 0.4 eV above a gap of about 0.6 eV, with 1 electron between them for every 15 atoms."]}, "run_times": {"this_property": ["r²SCAN single point with electric field gradients, 2 runs (15 atoms, spin-polarised): 18 s (320 k-points) and 97 s (700 k-points) on 16 vCPUs."]}}